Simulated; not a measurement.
{"formula": "SbTe", "space_group": "P-3m1", "property": "orbital make-up of the electronic states", "method": {"name": "r²SCAN+rVV10, with Löwdin's projections of the states", "program": "our DFT code", "known_error": "In our tests on 61 crystals, our DFT code and VASP agreed within 0.05 eV on a centre and 1 point on a share nine times in ten, but another choice of orbitals often changes a share by 10 to 60% of itself, and typically moves a centre by 0.1 eV, or by 0.3 for an early metal's d and 0.7 for a metal's p."}, "notes": ["Our DFT code projects the states on free atoms' orbitals, made orthogonal by Löwdin's method, and our own script averages over energy, so counts and shares are approximate.", "A shell's centre is the mean energy of the middle 80% of its filled states, over all its element's atoms, and its marks are the means around their 10% and 90% points. Its count includes its share of the bonds, so a formally empty shell has one too.", "Energies are from the Fermi level, and states are counted down to −17 eV. A shell may have gaps between its marks, so its centre is a mean and needn't be a level. Weight in a distant band can pull a mark far out, and the centre too.", "Densities of states are of both spins, and are converged to about 5%, except beside narrow peaks and in dips. Those at the Fermi level are averaged over about 0.1 eV, so beside a steep edge they take in its tail.", "The rest of the states lies in shells that aren't named, such as most elements' outer s, or in no orbital, as between the atoms.", "These states are calculated without spin–orbit coupling, which would split Sb 5p and Te 5p."], "caution": "The crystal's structure or ground state is in some doubt; see the notes after the results.", "structure": {"cell": {"a": 4.296, "c": 24.321}, "sites": [["Sb", "2c", 0, 0, 0.1301], ["Sb", "2d", "1/3", "2/3", 0.2919], ["Sb", "2d", "1/3", "2/3", 0.5315], ["Te", "2c", 0, 0, 0.3619], ["Te", "2d", "1/3", "2/3", 0.0607], ["Te", "2d", "1/3", "2/3", 0.7888]], "relaxed_in": "r²SCAN+rVV10", "starting_structure": "a calculated one from the Materials Project"}, "values": {"filled_shells": {"Sb 5s": {"electrons_per_atom": 1.9, "centre_eV": -9.4, "lower_mark_eV": -12.6, "upper_mark_eV": -3.1}, "Sb 5p": {"electrons_per_atom": 2.9, "centre_eV": -3.95, "lower_mark_eV": null, "upper_mark_eV": -1.7}, "Te 5s": {"electrons_per_atom": 1.9, "centre_eV": -11.7, "lower_mark_eV": -13.1, "upper_mark_eV": -7.4}, "Te 5p": {"electrons_per_atom": 4.2, "centre_eV": -3.23, "lower_mark_eV": -6.6, "upper_mark_eV": -1.2}}, "states_at_the_fermi_level_per_eV_per_atom": 0.018, "mean_states_per_eV_per_atom_in_ranges_from_the_fermi_level": {"−1.5 to 0 eV": 0.36, "−0.3 to 0 eV": 0.038, "0 to 0.3 eV": 0.081, "0 to 1.5 eV": 0.61}, "shares_at_the_fermi_level_percent": {"Sb 5p": 64, "Te 5p": 22, "Te 5s": 7, "Sb 5s": 3, "the rest": 3}, "states_at_the_fermi_level_per_eV_per_atom_of_its_element": {"Sb 5s": 0.001, "Sb 5p": 0.023, "Te 5s": 0.003, "Te 5p": 0.008}}, "ground_state": {"method": "r²SCAN+rVV10", "program": "our DFT code", "energy_above_hull_meV_per_atom": 2, "magnetic_order": "none"}, "notes_on_the_results": {"notes": ["Part of Sb 5p lies far down, among the s bands, which pull its lower mark down to −9.1 eV, so that isn't given as a value.", "Within 1.5 eV of the Fermi level the density of states, per eV and atom and averaged over about 0.1 eV, is highest (0.98) at +0.85 eV. Within 1.5 eV of the Fermi level it is lowest (0.016) at −0.05 eV.", "The remaining notes are on the crystal's structure and ground state.", "Learned potentials relaxed some other structures of this formula and put them higher, and DFT didn't calculate them, so one may still be lower.", "The ground state's bands, in r²SCAN+rVV10, touch or overlap only slightly, and that functional can close a real gap."]}, "run_times": {"this_property": ["Our DFT code, r²SCAN+rVV10 single point with density of states (12 atoms, 192 k-points, 972-point k-mesh for the density of states): 45 s on 16 vCPUs (Intel Xeon)."]}}